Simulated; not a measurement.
{"formula": "Cu2ZnGeSe2S2", "space_group": "Pmn2_1", "property": "point defect", "of": {"defect": "N on S's site", "site": ["S", "2a", 0, 0.3431, 0.1126]}, "method": {"name": "r²SCAN supercell at one k-point, searched from several starting structures in PBEsol, corrected for its size, and set against HSE06's band edges", "program": "VASP 6.6.1, with our DFT code for the band edges and the permittivity, and pydefect 0.10.1 for the correction", "known_error": "Twenty-four acceptors' levels were 0.26 eV from measured ones on average, and mostly too deep; formation energies were 0.5 eV off for Schottky and Frenkel pairs, nearly all in halides, and a like calculation of neutral oxygen vacancies was 0.8 eV off."}, "notes": ["Charges from +1 to −1 were calculated, in a supercell of 64 atoms whose images lie 12.0 Å apart. There, at one mean-value k-point, away from Γ, VASP relaxed nine defect structures with PBEsol, and then, with r²SCAN, the best at each charge that the defect held. A relaxation stops, often at its first step in the second functional, once it is predicted to gain under 4 meV more in the first or 8 meV in the second, and that gain is counted. One that runs out of steps may have up to 50 meV left. The size correction (after Kumagai and Oba) uses a static permittivity of 10.4 to 11.2 by axis. Of two sites it is on the one that is lowest at a charge of −1, by 0.00 eV in PBEsol. Its other charges were started only there, and on another site its levels may differ.", "N₂ is taken as no richer than at 1000 K and 1 bar, and all else is at 0 K.", "The remaining notes are on the crystal's structure and ground state.", "r²SCAN puts Cu's and Ag's filled d levels too high, so such a compound's gap is typically 0.6 to 1.1 eV too narrow, and can close."], "caution": "Some of these results are doubtful; see the notes after them.", "values": {"host_band_gap_eV": 1.45, "stable_charges": [0, -1], "transition_levels": [{"charges": "0/-1", "above_valence_band_eV": 0.1, "below_conduction_band_eV": 1.36, "kind": "probably a shallow acceptor"}], "formation_energy_with_fermi_level_at_valence_band_top_eV": {"0": 2.91, "-1": 3.01}, "formation_energy_with_fermi_level_in_mid_gap_eV": 2.28, "growth_for_these_energies": {"favours_the_defect": "most", "chemical_potentials_from_elements_at_0_K_eV": {"N": -1.03, "S": -0.72}, "in_equilibrium_with": ["the phases into which the crystal would decompose, in its place", "elemental Ge", "N₂ gas at 1000 K and 1 bar", "solid GeSe₂ from the Materials Project", "solid ZnS from the Materials Project", "solid Cu₅Ge₂Se₇ (structure by analogy)", "solid Cu₂ZnGeS₄ from our own calculations"]}, "unpaired_electrons": {"0": 1, "-1": 0}}, "structure": {"cell": {"a": 7.672, "b": 6.646, "c": 6.309}, "sites": [["Cu", "4b", 0.249, 0.1895, 0], ["Zn", "2a", 0, 0.3541, 0.485], ["Ge", "2a", 0, 0.6616, 0.9889], ["Se", "4b", 0.2479, 0.8385, 0.1195], ["S", "2a", 0, 0.3431, 0.1126], ["S", "2a", 0, 0.6768, 0.6288]], "relaxed_in": "r²SCAN", "starting_structure": "a calculated one from the Materials Project"}, "ground_state": {"method": "r²SCAN", "program": "our DFT code", "energy_above_hull_meV_per_atom": 7, "magnetic_order": "none"}, "notes_on_the_results": {"notes": ["Aligned by the mean electrostatic potential, HSE06's valence-band top lies 0.63 eV below r²SCAN's, and its conduction-band bottom 0.18 eV above r²SCAN's, whose gap is 0.64 eV with the supercell's settings. Unless it is said below, a deep level stays put while those edges move, so its depth changes by that edge's shift.", "At a charge of 0 the hole has a wide orbital made of the band's own states, so that hole's energy is counted from the valence-band top, and moves with it from r²SCAN to HSE06.", "At a charge of −1, it has 1 Ge at 1.83 Å, 1 Zn at 1.97 Å and 2 Cu at 1.98 Å, where S had 1 Ge at 2.26 Å, 2 Cu at 2.28 Å and 1 Zn at 2.35 Å. At a charge of 0, with one unpaired electron and 33% of the atoms' spin on two Cu and one N, it has 1 Ge at 1.83 Å, 2 Cu at 1.98 Å and 1 Zn at 1.97 Å, where S had 1 Ge at 2.26 Å, 2 Cu at 2.28 Å and 1 Zn at 2.35 Å.", "These energies put the crystal 7 meV per atom above its competing phases of other formulas, which is within the functional's error, so it is taken as level with them, which narrows the chemical potentials' range or fixes them.", "The level (0/−1) is probably shallow, since nearly all of its depth is the correction for the cell's size. Only the nearest neighbours are listed, so longer bonds may be left out.", "The remaining notes are on the crystal's structure and ground state.", "Learned potentials relaxed some other structures of this formula and put them higher, and DFT didn't calculate them, so one may still be lower."]}, "run_times": {"this_property": ["Our DFT code, r²SCAN single point (16 atoms, 36 k-points): 24 s on 4 vCPUs (Intel Xeon Platinum 8488C).", "Our DFT code, HSE06 single point (16 atoms, 54 k-points): 2.1 min on 16 vCPUs (Intel Xeon).", "Our DFT code, r²SCAN single point with band energies (16 atoms, 64 k-points, bands at 4 k-points): 47 s on 4 vCPUs (Intel Xeon Platinum 8259CL).", "Our DFT code, r²SCAN DFPT Γ-point phonons, permittivity and Born charges with their ground state (16 atoms, 120 k-points, further k-points of its own for the field's response): 3.0 min on 16 vCPUs (AMD EPYC).", "pydefect, finite-size charge corrections, 8 runs: 2 to 3 s each on 4 vCPUs (AMD EPYC), summing to 18 s.", "Its runs, timed or not, include those on the perfect crystal, and any on an element, but not those behind its hull of competing phases."]}}